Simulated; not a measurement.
{"formula": "SrCuScTeSe2", "space_group": "Cmcm", "property": "relaxed structure and formation energy", "method": {"name": "r²SCAN+rVV10", "program": "dft", "known_error": "On compounds with a large volume per atom in our tests, it missed measured formation enthalpies by 0.06 eV per atom and volumes by 1.7% on average. Its competing phases and elements may have used any of our builds. Put on one zero, their energies agreed within 0.13 meV per atom in nine of ten, but about one magnetic run in fifty ended in another state."}, "notes": ["A learned potential took the relaxation's first steps, and DFT finished it. No distortion of lower symmetry was looked for, except any that an order of spins or orbitals brings, so the crystal may be unstable against one.", "The values with spin–orbit coupling rest on a further run, with no atom moved. All the others leave it out.", "The hull is built from a list of measured and predicted phases of these elements, in the same method. Most of those were relaxed by a learned potential and then loosely by DFT, which in a few left the potential's cell as it was.", "In our tests the cohesive energies of 22 transition metals missed by 0.4 eV per atom on average, and a compound carries its elements' errors in proportion.", "Our list of phases has no other structure of this formula, so none was compared.", "r²SCAN+rVV10 puts Cu's and Ag's filled d levels too high, so such a compound's gap is typically 0.6 to 1.1 eV too narrow, and can close.", "With spin–orbit coupling a gap in r²SCAN+rVV10 is usually too narrow, so it needn't be nearer the real one than the gap without."], "caution": "Some of these results are doubtful; see the notes after them.", "structure": {"cell": {"a": 4.031, "b": 13.808, "c": 10.634}, "sites": [["Sr", "4c", 0, 0.2247, 0.25], ["Cu", "4c", 0, 0.5288, 0.25], ["Sc", "4a", 0, 0, 0], ["Te", "4c", 0, 0.9123, 0.25], ["Se", "8f", 0, 0.3724, 0.5618]], "relaxed_in": "r²SCAN+rVV10", "before_relaxation": {"source": "a calculated one from the Open Quantum Materials Database", "space_group": "Cmcm", "cell": {"a": 4.028, "b": 14.113, "c": 10.626}, "sites": [["Sr", "4c", 0, 0.2235, 0.25], ["Cu", "4c", 0, 0.5287, 0.25], ["Sc", "4a", 0, 0, 0], ["Te", "4c", 0, 0.911, 0.25], ["Se", "8f", 0, 0.3735, 0.5607]]}}, "values": {"formation_energy_eV_per_atom": -1.542, "energy_above_hull_meV_per_atom": 51, "cohesive_energy_eV_per_atom": 4.58, "band_gap_eV": 0.64, "gap_is_direct": false, "least_direct_gap_eV": 0.71, "density_g_per_cm3": 5.41, "volume_Å3_per_atom": 24.66, "magnetic_order": "none", "formation_energy_with_spin_orbit_eV_per_atom": -1.538, "band_gap_with_spin_orbit_eV": 0.53, "least_direct_gap_with_spin_orbit_eV": 0.63, "dimensions_of_bonding": 3, "is_polar": false, "nearest_neighbours_Å": {"Cu–Se": 2.42, "Cu–Te": 2.58, "Sc–Se": 2.76, "Sr–Se": 3.14}, "neighbours": {"Sr": "6 Se (4 at 3.14 and 2 at 3.89 Å), 2 Te at 3.28 Å and 2 Cu at 3.37 Å", "Cu": "2 Se at 2.42 Å and 2 Te at 2.58 Å [CuSe₂Te₂ tetrahedron, angles 103 to 111°]", "Sc": "4 Se at 2.76 Å and 2 Te at 2.92 Å [ScSe₄Te₂ octahedron, angles 86 to 94°]", "Te": "2 Cu at 2.58 Å (103° apart), 2 Sc at 2.92 Å and 2 Sr at 3.28 Å", "Se": "1 Cu at 2.42 Å, 2 Sc at 2.76 Å and 3 Sr (2 at 3.14 and 1 at 3.89 Å)"}, "shortest_distances_of_other_pairs_Å": {"Cu–Sc": 3.36}, "lowest_mixture_of_other_formulas": [{"formula": "SrSc2Se4", "space_group": "Pnma", "share_of_atoms": 0.583, "formation_energy_eV_per_atom": -2.121, "structure_is_by_analogy": true}, {"formula": "Cu7Te4", "space_group": "P-3m1", "share_of_atoms": 0.229, "formation_energy_eV_per_atom": -0.071, "structure_is_from": "OQMD"}, {"formula": "SrTe", "space_group": "Fm-3m", "share_of_atoms": 0.167, "formation_energy_eV_per_atom": -2.04, "structure_is_from": "the Materials Project"}, {"formula": "Cu", "share_of_atoms": 0.021}], "energy_above_that_mixture_meV_per_atom": 51}, "notes_on_the_results": {"notes": ["With a gap as narrow as this crystal's, r²SCAN+rVV10 can put the wrong valley lowest, as it does in Ge.", "In a separate calculation of its elastic constants at 0 K, a strain lowered the structure's energy, so it came out mechanically unstable. These values are for it undistorted.", "Through its 2 Te and 6 Se, Sr shares faces with 2 Sr, edges with 4 Sr, 3 Cu and 6 Sc, and corners with 4 Cu and 4 Sc. Through its 2 Te and 2 Se, Cu shares edges with 3 Sr and 4 Sc, and corners with 4 Sr and 2 Cu (Cu–Te–Cu 103°). Through its 2 Te and 4 Se, Sc shares edges with 6 Sr, 4 Cu and 2 Sc, and corners with 4 Sr and 2 Sc (Sc–Te–Sc 131°).", "The formation energy is relative to fcc Sr (ferromagnetic in r²SCAN+rVV10, unlike the real metal; the moments lower that metal by about 8 meV per Sr atom), fcc Cu, hcp Sc (ferromagnetic in r²SCAN+rVV10, unlike the real metal; the moments lower that metal by about 40 meV per Sc atom), trigonal Te and trigonal Se.", "No moments survive from a start with parallel spins.", "The band gap is indirect, from Γ to the zone-boundary point k = (0, 1, 0). The least direct gap lies at the zone-boundary point k = (0, 1, 0). Here k is in the reciprocal axes of the conventional cell."]}, "run_times": {"relaxation_and_ground_state": ["The learned potential PET-MAD, first guess at the structure, which DFT may not use (12 atoms): 10 s on 4 vCPUs (AMD EPYC).", "r²SCAN+rVV10 single point, 3 runs (12 atoms): from 12 s (48 k-points) to 28 s (48 k-points, spin-polarised) on 4 vCPUs (AMD EPYC), summing to 60 s.", "r²SCAN+rVV10 single point (12 atoms, 192 k-points): 9 s on 16 vCPUs (AMD EPYC).", "r²SCAN+rVV10 relaxation (12 atoms, 80 k-points, 5 steps): 10 s on 16 vCPUs (AMD EPYC).", "r²SCAN+rVV10 single point with band energies (12 atoms, 96 k-points, bands at 99 k-points): 15 s on 16 vCPUs (AMD EPYC).", "r²SCAN+rVV10 single point with band energies (12 atoms, 96 k-points, bands at 8 k-points): 19 s on 4 vCPUs (AMD EPYC).", "r²SCAN+rVV10+SOC single point with band energies, 2 runs (12 atoms, 48 k-points): 19 s (with a search for the band edges over many further k-points) and 23 s (bands at 11 k-points) on 16 vCPUs (AMD EPYC).", "Together these used 26 vCPU-minutes."]}}